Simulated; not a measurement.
{"material": "amorphous Zr₅₅Si₃₇La₈ oxide", "nominal_atomic_percent": {"La": 2.7, "O": 66.22, "Si": 12.5, "Zr": 18.58}, "how_its_cells_were_made": "The learned potential PET-MAD-S 1.6 cooled 6 melts of about 101 atoms (starting temperature 3500 to 4300 K) at 77 to 95 K/ps, with its pressure corrected to DFT's, to 45% of their starting temperature, and then to 300 K in a few ps. VASP, in r²SCAN+rVV10 without spin, then relaxed each glass's atoms and volume at 0 K. Springs kept the hot anions from pairing. So fast a quench leaves more disorder than a real glass has, and the composition may really crystallise or unmix.", "cells": 6, "density": {"method": "The volume that VASP's r²SCAN+rVV10 gave after the learned potential's quench.", "known_error": "It was 4% from the measured density (root mean square) in 45 oxide glasses and dense films.", "g_per_cm3": 4.45}, "thermal_conductivity": {"method": "Calculated by the harmonic theory of Allen and Feldman, in r²SCAN+rVV10 without spin, by our plane-wave PAW DFT code. That relaxed each cell's atoms again at its volume, to 0.003 eV/Å, and found its force constants by perturbation theory, at 500 eV and Γ. They were interpolated to 4×4×4 wavevectors, with the long-ranged forces of the Born charges. A mode's diffusivity sums its couplings to the others by the heat flux, and we gave that sum's delta function a Gaussian's standard deviation of 1.2 meV, which is four spacings of the lower half of the modes. The modes have Bose–Einstein statistics, and the structure is frozen at every temperature. Anharmonicity, the long free paths of sound waves, any electrons' heat and a film's interfaces are left out.", "known_error": "It usually reads low, and it failed its check on films. For about 55 bulk oxide glasses at room temperature, it gave a median 0.8 of the measured value, and 0.65 to 1.1 for eight in ten. About a quarter of those were measured as diffusivities, which we multiplied by our own heat capacities. For 19 oxide and nitride films the median was 0.8 too, but that range was 0.5 to 1.6, and it predicted the changes between one laboratory's films no better than assuming none. In–Zn and In–Ga–Zn oxides read 0.45 to 0.75, and no oxide of Hf or Zr could be checked. Other temperatures are nearly unchecked, and the cold values can be much lower still, as Si₃N₄'s was at 100 K.", "numerical_tests": "In tests on three to fourteen oxide cells each, other k-points, a higher cutoff or HSE06 moved the value at 300 K by under 2%. Twice the atoms moved Al₂O₃'s by 2%, and SiO₂'s by −1 ± 8%. VASP's force constants, with our own sum, agreed within 3% in two cells.", "cautions": ["Some of these results are doubtful; see the notes after them."], "at_300_k_w_per_m_k": 0.828, "its_standard_error_over_the_cells": 0.02, "by_cell_at_300_k_w_per_m_k": {"1": 0.85, "2": 0.785, "3": 0.856, "4": 0.882, "5": 0.771, "6": 0.824}, "thermal_diffusivity_at_300_k_mm2_per_s": 0.371, "by_temperature_w_per_m_k": {"100 K": 0.417, "150 K": 0.576, "200 K": 0.689, "250 K": 0.77, "300 K": 0.828, "400 K": 0.903, "500 K": 0.948, "600 K": 0.975}, "notes_on_the_results": {"cautions": ["In cells 1, 5 and 6, some interpolated modes away from Γ are imaginary, and are left out."]}}, "minimum_thermal_conductivity": {"method": "Cahill and Pohl's formula, for comparison, with the speeds of sound from Voigt's averages of VASP's r²SCAN+rVV10 elastic constants. For those a learned potential proposed how the ions follow a strain.", "known_error": "For about 75 oxides and nitrides, the value at 300 K was a median 1.0 times the measured one, and 0.7 to 1.6 for eight in ten. Such cells' Young's moduli average about a fifth under the measured ones, so the speeds are probably a tenth low.", "longitudinal_and_transverse_speeds_km_per_s": [5.6, 2.98], "at_300_k_w_per_m_k": 1.0, "at_high_temperature_w_per_m_k": 1.2}, "thermodynamics": {"method": "Our harmonic sums over the same r²SCAN+rVV10 modes of our DFT code, at constant volume.", "known_error": "They weren't checked against measurements. They leave out anharmonicity, expansion, the glass transition and the configurational entropy.", "heat_capacity_j_per_g_k": {"100 K": 0.195, "150 K": 0.302, "200 K": 0.387, "250 K": 0.452, "300 K": 0.502, "400 K": 0.571, "500 K": 0.614, "600 K": 0.641}, "vibrational_entropy_at_300_k_j_per_k_and_mole_of_atoms": 17.5, "zero_point_energy_mev_per_atom": 80.4}, "vibrations": {"method": "Our sums over the same harmonic r²SCAN+rVV10 modes and Allen–Feldman diffusivities of our DFT code, with the cells pooled. A participation ratio is 1 where all atoms share a mode's energy equally.", "known_error": "They weren't checked against measurements. In four cells of various glasses, VASP's wavenumbers agreed within about 5 cm⁻¹ (root mean square). So small a cell describes the lowest band poorly, and overstates a localised mode's participation ratio.", "columns": ["per cent of the modes", "their mean diffusivity in mm²/s", "per cent of the conductivity at 300 K", "their mean participation ratio at Γ", "per cent of the infrared intensity at Γ, by the Born charges of every cell"], "by_wavenumber_per_cm": {"0 to 100": [6.8, 0.72, 18.7, 0.23, 0.9], "100 to 200": [16.1, 0.467, 27.7, 0.37, 3.8], "200 to 300": [16.5, 0.359, 20.4, 0.43, 9.8], "300 to 400": [14.3, 0.281, 12.4, 0.4, 17.0], "400 to 500": [12.6, 0.275, 9.2, 0.35, 16.0], "500 to 600": [10.1, 0.274, 6.2, 0.33, 11.0], "600 to 700": [5.7, 0.266, 2.8, 0.22, 6.3], "700 to 800": [3.6, 0.139, 0.7, 0.13, 4.8], "800 to 900": [4.4, 0.116, 0.6, 0.1, 9.0], "900 to 1000": [5.5, 0.17, 0.8, 0.13, 11.5], "1000 to 1100": [3.7, 0.202, 0.5, 0.11, 7.8], "1100 to 1200": [0.7, 0.138, 0.1, 0.04, 1.8], "1200 to 1300": [0.1, 0.048, 0.0, 0.02, 0.2]}}, "dielectric_response": {"method": "Perturbation theory in r²SCAN+rVV10 by our DFT code, on a shifted 2×2×2 mesh, with the ions' part from the harmonic modes at Γ. One soft mode can dominate that part in a cell, so these are medians over every cell.", "known_error": "These weren't themselves checked against measurements. In 356 oxide cells both constants were a median 2% above those of a method in VASP, whose static constant erred by about 25% against measured oxides. That one was 1.6 to 1.8 times too high for five of nine films with much La or Zr, and only 0.4 to 0.6 of the four highest measured constants, those of Nb₂O₅, SrTa₂O₆, LaLuO₃ and a bismuth borate.", "electronic_dielectric_constant": 3.71, "static_dielectric_constant": 16.3, "mean_born_charges_e": {"La": 4.21, "O": -2.23, "Si": 3.56, "Zr": 4.95}}, "run_times": ["r²SCAN+rVV10 relaxation, perturbation theory with a field and Allen–Feldman sums in our DFT code, 6 runs (100 to 101 atoms): 309 to 558 s each on 16 vCPUs (AMD EPYC)."]}